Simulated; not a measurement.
{"material": "amorphous Zr₅₇Si₄₃ oxide", "family": "amorphous high-κ oxides", "design": {"base": "Zr", "second": "Si", "second_percent": 43, "third": null, "third_percent": 0, "fourth": null, "fourth_percent": 0, "nitrogen": 0}, "nominal_atomic_percent": {"O": 66.67, "Si": 14.33, "Zr": 19.0}, "method": "One cell of this glass, which learned potentials quenched from the melt and DFT then relaxed. One cell's values scatter about the glass's. Springs kept the hot anions from pairing. So fast a quench leaves more disorder than a real glass has, and the composition may really crystallise or unmix. VASP then calculated the cells in r²SCAN+rVV10 at one k-point, without spin. A cell counts as relaxed if no force is over 0.15 eV/Å. A learned potential proposes how the ions follow a strain or a field, and directions in which it slides are pinned. That can leave one cell's modulus a fifth too high. The moduli are Voigt's averages, an upper bound. Neighbours are counted within 1.32 times the cation's usual distance to its three nearest anions, and their means are over the cations. The mean bond length averages each kind of bond's median. The formation energy is from the elements' crystals and molecules, whose runs had their own cutoff and k-meshes, with no correction. The electrons' responses are plain r²SCAN's. The spectrum is of independent electrons on a finer mesh, with the empty bands raised by HSE06's shift. Tauc's line is fitted where α is 30,000 to 200,000 per cm, and no gap is given where it ends well below the cells' lowest transitions. The index is at 633 nm, from ε∞ in a finite field, with that spectrum's dispersion.", "check_against_measurements": {"summary": "Against measurements on dense films and bulk glasses of oxides and oxynitrides, this method's mean error, and its root-mean-square error in a change, were: density 1% low and 5% (45 cases); Young's modulus 18% low and 21% (29 cases); index 1% high and 3% (34 cases); dielectric constant κ 3% low and 37% (76 cases); Tauc gap 13% low and 23% (31 cases, and 1 with no value). Over amorphous materials of all sorts, they were 1% high and 2% for 50 bond lengths, and 1% high and 13% for 53 coordination numbers. No formation energy or thermal conductivity was compared.", "properties": {"density": {"bar": "met", "least_change_taken_as_resolved": "12%"}, "Young's modulus": {"bar": "missed, with an error in a change of 21% (23% among films), against a bar of 11% and 64% for predicting no change", "least_change_taken_as_resolved": "26%"}, "refractive index": {"bar": "missed, with an error in a change of 4.1% among films, against a bar of 3.5% and 19% for predicting no change", "least_change_taken_as_resolved": "7%"}, "dielectric constant κ": {"bar": "missed, with an error in a change of 37% (45% among films), against a bar of 15% and 90% for predicting no change", "least_change_taken_as_resolved": "57%"}, "Tauc gap": {"bar": "missed, with an error in a change of 23%, against a bar of 9% and 39% for predicting no change", "least_change_taken_as_resolved": "26%"}, "mean bond length": {"bar": "missed, with an error in a change of 2.7% among films, against a bar of 2% and 22% for predicting no change", "least_change_taken_as_resolved": "4%"}, "mean coordination number": {"bar": "missed, with an error in a change of 13% (15% among films), against a bar of 10% and 69% for predicting no change", "least_change_taken_as_resolved": "17%"}}}, "known_limit": "In the comparison with measurements, five of nine films with much La or Zr had a calculated κ of 1.6 to 1.8 times the measured one, though two of LaLuO₃ had a third too little. So a rise in κ that comes from adding either may not be real.", "atoms_in_the_cell": {"O": 68, "Si": 15, "Zr": 19}, "density_g_per_cm3": 3.747, "youngs_modulus_gpa": 72.5, "mean_coordination": 5.088, "mean_bond_length_angstrom": 1.942, "formation_energy_ev_per_atom": -3.308, "static_dielectric_constant": 10.118, "refractive_index": 1.811, "tauc_gap_ev": 5.591, "bulk_modulus_gpa": 56.907, "shear_modulus_gpa": 28.152, "electronic_dielectric_constant": 3.198, "hse06_gap_between_levels_at_gamma_ev": 5.632, "failures": [], "structure_from_the_learned_potential": {"cubic_cell_side_angstrom": 11.302, "positions_angstrom": {"O": [[1.905, 6.366, 4.468], [5.146, 5.025, 4.297], [7.653, 11.189, 6.557], [9.383, 4.203, 10.767], [1.043, 10.225, 7.765], [9.657, 2.383, 5.346], [9.463, 0.083, 4.169], [3.843, 3.82, 11.022], [6.624, 7.183, 5.808], [0.217, 1.093, 9.921], [4.513, 10.507, 2.48], [2.755, 8.64, 2.907], [7.013, 10.82, 3.14], [11.106, 1.331, 1.11], [0.677, 4.805, 6.819], [8.172, 4.851, 3.977], [0.194, 2.517, 7.781], [2.926, 9.796, 0.507], [5.539, 9.389, 4.655], [5.442, 9.255, 7.241], [3.304, 1.206, 4.041], [1.914, 3.377, 4.561], [2.79, 2.427, 8.74], [1.802, 11.101, 2.3], [10.949, 8.397, 2.011], [2.514, 1.66, 0.741], [0.358, 4.022, 9.837], [9.933, 7.057, 6.695], [7.459, 10.606, 8.97], [8.779, 7.023, 8.98], [8.742, 1.49, 11.092], [3.276, 4.966, 6.671], [9.479, 0.843, 8.294], [9.979, 6.72, 3.869], [2.684, 10.3, 5.334], [6.528, 1.798, 8.54], [9.106, 2.094, 2.561], [9.37, 9.436, 7.695], [6.124, 10.085, 11.28], [10.753, 4.61, 4.63], [6.22, 8.426, 2.283], [8.514, 3.645, 8.439], [0.184, 1.807, 3.779], [5.241, 6.53, 8.479], [1.746, 1.292, 6.225], [2.744, 8.522, 8.871], [2.856, 5.649, 9.275], [4.039, 7.621, 5.751], [1.565, 7.689, 6.802], [11.26, 8.015, 8.758], [11.209, 9.692, 11.151], [3.335, 3.726, 2.511], [6.542, 3.888, 6.73], [4.34, 0.721, 6.439], [8.781, 8.454, 0.362], [5.547, 1.659, 0.058], [9.053, 10.973, 1.605], [2.507, 0.029, 9.898], [0.194, 8.492, 4.61], [4.947, 7.881, 10.669], [4.049, 5.912, 0.952], [6.844, 6.18, 11.137], [4.925, 11.294, 9.364], [1.617, 4.724, 0.968], [8.943, 9.025, 3.518], [10.117, 4.83, 2.032], [10.86, 6.944, 11.212], [6.312, 4.304, 9.394]], "Si": [[3.012, 10.014, 2.128], [9.859, 1.627, 3.951], [1.276, 8.69, 8.108], [10.357, 8.255, 3.477], [3.219, 4.543, 1.099], [8.592, 10.546, 3.117], [9.775, 7.913, 8.056], [5.526, 8.359, 5.89], [5.798, 9.754, 3.114], [10.412, 8.417, 0.455], [6.904, 3.321, 8.183], [3.04, 0.568, 5.498], [9.671, 5.127, 3.515], [8.62, 10.867, 7.83], [9.508, 1.207, 1.222]], "Zr": [[5.866, 11.251, 7.441], [1.397, 0.819, 8.287], [8.115, 5.349, 9.809], [3.196, 4.855, 4.611], [11.112, 5.061, 0.307], [3.777, 1.787, 10.515], [2.037, 1.992, 2.803], [3.563, 6.731, 7.647], [0.271, 2.939, 5.724], [0.095, 6.355, 5.611], [1.09, 11.283, 0.185], [4.068, 9.601, 10.171], [6.851, 0.505, 10.52], [6.74, 5.256, 5.283], [2.298, 8.478, 4.795], [4.869, 5.728, 10.366], [10.078, 2.479, 9.391], [6.782, 8.219, 0.421], [1.783, 4.158, 8.443]]}}, "structure_relaxed_by_dft": {"cubic_cell_side_angstrom": 11.285, "positions_angstrom": {"O": [[1.905, 6.352, 4.479], [5.135, 5.14, 4.305], [7.641, 11.191, 6.546], [9.395, 4.188, 10.783], [1.029, 10.191, 7.708], [9.613, 2.378, 5.355], [9.4, 0.073, 4.176], [3.878, 3.794, 11.0], [6.627, 7.248, 5.879], [0.257, 1.103, 9.913], [4.479, 10.462, 2.509], [2.714, 8.591, 2.888], [6.988, 10.802, 3.085], [11.146, 1.35, 1.128], [0.646, 4.781, 6.798], [8.127, 4.894, 3.934], [0.213, 2.507, 7.76], [2.94, 9.777, 0.482], [5.56, 9.432, 4.704], [5.398, 9.307, 7.31], [3.272, 1.241, 3.992], [1.85, 3.385, 4.478], [2.799, 2.397, 8.719], [1.781, 11.061, 2.277], [10.955, 8.404, 2.018], [2.564, 1.61, 0.707], [0.363, 4.002, 9.807], [9.891, 7.015, 6.694], [7.471, 10.633, 8.963], [8.734, 7.022, 8.995], [8.793, 1.498, 11.064], [3.253, 4.91, 6.637], [9.519, 0.835, 8.263], [9.983, 6.714, 3.854], [2.706, 10.3, 5.289], [6.496, 1.835, 8.509], [9.101, 2.095, 2.555], [9.334, 9.409, 7.674], [6.142, 10.055, 0.03], [10.704, 4.592, 4.611], [6.189, 8.38, 2.333], [8.5, 3.654, 8.456], [0.16, 1.751, 3.798], [5.191, 6.542, 8.463], [1.747, 1.296, 6.196], [2.715, 8.481, 8.864], [2.825, 5.616, 9.249], [4.03, 7.667, 5.786], [1.541, 7.651, 6.794], [11.218, 7.998, 8.754], [11.197, 9.683, 11.125], [3.412, 3.707, 2.521], [6.538, 3.953, 6.718], [4.33, 0.767, 6.411], [8.782, 8.417, 0.391], [5.603, 1.688, 0.042], [9.061, 10.972, 1.592], [2.53, 11.271, 9.825], [0.182, 8.493, 4.629], [4.951, 7.871, 10.666], [3.922, 5.918, 0.915], [6.807, 6.151, 11.153], [4.958, 0.009, 9.388], [1.594, 4.464, 1.017], [8.914, 9.001, 3.495], [10.105, 4.833, 2.013], [10.896, 6.928, 11.207], [6.295, 4.331, 9.379]], "Si": [[2.99, 9.969, 2.112], [9.817, 1.61, 3.961], [1.254, 8.661, 8.094], [10.344, 8.257, 3.478], [3.219, 4.479, 1.095], [8.565, 10.524, 3.092], [9.731, 7.887, 8.047], [5.51, 8.414, 5.956], [5.777, 9.732, 3.138], [10.418, 8.399, 0.463], [6.891, 3.356, 8.168], [3.044, 0.592, 5.449], [9.641, 5.13, 3.492], [8.626, 10.861, 7.812], [9.543, 1.222, 1.222]], "Zr": [[5.865, 0.029, 7.439], [1.398, 0.795, 8.244], [8.109, 5.337, 9.848], [3.188, 4.826, 4.553], [11.13, 5.033, 0.305], [3.826, 1.762, 10.467], [1.986, 2.0, 2.747], [3.513, 6.682, 7.609], [0.251, 2.922, 5.696], [0.08, 6.328, 5.599], [1.128, 11.255, 0.158], [4.07, 9.568, 10.106], [6.891, 0.472, 10.566], [6.736, 5.334, 5.285], [2.283, 8.471, 4.786], [4.835, 5.728, 10.346], [10.082, 2.479, 9.382], [6.772, 8.18, 0.467], [1.782, 4.114, 8.392]]}}, "run_times": ["melt and quench on the learned potential PET-MAD-S 1.6 (with VASP's single points, to correct its pressure), 6 runs (99 to 102 atoms): 5,813 to 8,524 s each on 4 vCPUs (AMD EPYC).", "r²SCAN+rVV10 relaxation in VASP, 6 runs (99 to 102 atoms): 285 to 832 s each on 16 vCPUs (AMD EPYC, Intel Xeon).", "r²SCAN response to a field in VASP, 4 runs (99 to 102 atoms): 1,248 to 2,572 s each on 16 vCPUs (AMD EPYC).", "r²SCAN+rVV10 force constants in VASP, 4 runs (99 to 102 atoms): 447 to 825 s each on 16 vCPUs (AMD EPYC, Intel Xeon).", "r²SCAN+rVV10 elastic constants in VASP, 6 runs (99 to 102 atoms): 599 to 2,055 s each on 16 vCPUs (AMD EPYC, Intel Xeon).", "HSE06 levels in VASP, 4 runs (99 to 102 atoms): 162 to 342 s each on 16 vCPUs (AMD EPYC, Intel Xeon).", "r²SCAN optical spectrum in VASP, 4 runs (99 to 102 atoms): 562 to 1,940 s each on 16 vCPUs (AMD EPYC)."]}